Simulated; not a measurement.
{"formula": "Nb2RhIr3", "space_group": "Cmmm", "property": "Bader charges", "method": {"name": "r²SCAN, with Bader's analysis of the density", "program": "our DFT code", "known_error": "In our tests on over 100 crystals, our DFT code's and VASP's mean charges of an element differed by 0.01 e in the median, and by about 0.3 e at most, in perchlorates, where our DFT code's match a calculation with all the electrons."}, "notes": ["Sites are numbered by element in the order of the structure's list, and are given only where an element's atoms differ by 0.05 e or more.", "A Bader charge is not an oxidation state: in a salt it's usually smaller, and in an alloy it also counts how the atoms share the space.", "Our own script averages the atoms' charges, and gives any maximum of the density on a bond between two like atoms of a non-metal or metalloid to those atoms.", "Electrons between the atoms, as in an electride, count as an atom's unless the density has a maximum there.", "The values leave out spin–orbit coupling."], "structure": {"cell": {"a": 3.93, "b": 12.019, "c": 3.85}, "sites": [["Nb", "4i", 0, 0.3439, 0], ["Rh", "2a", 0, 0, 0], ["Ir", "2c", 0.5, 0, 0.5], ["Ir", "4j", 0, 0.1657, 0.5]], "relaxed_in": "r²SCAN", "starting_structure": "a calculated one from the Alexandria database"}, "values": {"mean_charges_e": {"Nb": 1.51, "Rh": -0.34, "Ir": -0.89}, "charges_of_unlike_sites_e": {"Ir1": -0.73, "Ir2": -0.97}, "mean_basin_volumes_Å3": {"Nb": 11.8, "Rh": 14.3, "Ir": 17.6}}, "ground_state": {"method": "r²SCAN", "program": "our DFT code", "energy_above_hull_meV_per_atom": 3, "magnetic_order": "none"}, "run_times": {"this_property": ["Our DFT code, r²SCAN single point with Bader charges (6 atoms, 972 k-points): 19 s on 4 vCPUs (AMD EPYC)."]}}